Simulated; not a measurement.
{"formula": "Ba3CrS5", "space_group": "P6_3/mcm", "property": "a calculation that gave no result", "of": {"calculation": "a metal's optical spectrum", "settings": {"wavelength": 633, "thickness": 10, "windows": true}}, "method": {"name": "a metal's optical spectrum, for the crystal as relaxed in r²SCAN", "program": "dft"}, "notes": ["The remaining notes are on the crystal's structure and ground state.", "Without a U, r²SCAN can turn an insulating sulfide or selenide with moments into a metal, as r²SCAN did GaV₄S₈ in our tests, though most such metals had no gap in HSE06 either.", "r²SCAN can give a metal moments that are too large, or that the real one lacks, and can choose the wrong order."], "structure": {"cell": {"a": 9.222, "c": 6.099}, "sites": [["Ba", "6g", 0.3813, 0, 0.25], ["Cr", "2b", 0, 0, 0], ["S", "4d", "1/3", "2/3", 0], ["S", "6g", 0.7899, 0, 0.25]], "relaxed_in": "r²SCAN", "starting_structure": "a measured one from the Crystallography Open Database"}, "ground_state": {"method": "r²SCAN", "program": "dft", "energy_above_hull_meV_per_atom": 73, "magnetic_order": "ferrimagnetic"}, "notes_on_the_results": {"notes": ["It was stopped before it finished.", "The remaining notes are on the crystal's structure and ground state.", "The crystal's relaxation began in space group P6_3cm with 18 atoms in the primitive cell, and ended within 0.03 Å of the higher symmetry of space group P6_3/mcm."]}, "run_times": {"this_calculation": ["r²SCAN single point with independent-particle optics, unfinished (18 atoms, 288 k-points, 164 empty bands, spin-polarised): 5.0 h on 16 vCPUs (Intel Xeon)."]}}